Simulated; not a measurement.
{"formula": "SrBi2O6", "space_group": "P-31m", "property": "point defect", "of": {"defect": "Li on Sr's site"}, "method": {"name": "DD-RSH-CAM supercell at one k-point, with the atoms held where r²SCAN left them after a search in PBEsol, and corrected for its size", "program": "VASP 6.6.1, with our DFT code for the band gap and the permittivities, and pydefect 0.10.1 for the correction", "known_error": "Four deep acceptors' levels were 0.4 to 1.2 eV deeper than measured."}, "notes": ["Charges from +3 to −1 were calculated, in a supercell of 54 atoms whose images lie 9.6 Å apart. There, at one mean-value k-point, away from Γ, VASP relaxed 16 defect structures with PBEsol, and then, with r²SCAN, the best at each charge that the defect held. A relaxation stops, often at its first step in the second functional, once it is predicted to gain under 4 meV more in the first or 8 meV in the second, and that gain is counted. One that runs out of steps may have up to 50 meV left. The size correction (after Kumagai and Oba) uses a static permittivity of 7.7 to 12.4 by axis.", "In our tests on nine oxides of Zn, Cd or main-group metals, DD-RSH-CAM's gap was always wider than the measured one, by 0.7 eV on average. So this gap may be too wide, and levels may lie nearer one edge or both than is given.", "The remaining notes are on the crystal's structure and ground state.", "The gap in r²SCAN is typically 20 to 30% too narrow, by our tests."], "caution": "Some of these results are doubtful; see the notes after them.", "values": {"host_band_gap_eV": 4.07, "stable_charges": [3, 0, -1], "transition_levels": [{"charges": "+3/0", "above_valence_band_eV": 2.33, "below_conduction_band_eV": 1.74}, {"charges": "0/-1", "above_valence_band_eV": 2.67, "below_conduction_band_eV": 1.4}]}, "structure": {"cell": {"a": 5.571, "c": 5.369}, "sites": [["Sr", "1a", 0, 0, 0], ["Bi", "2d", "1/3", "2/3", 0.5], ["O", "6k", 0.3706, 0, 0.2831]], "relaxed_in": "r²SCAN", "starting_structure": "a measured one from the Crystallography Open Database"}, "ground_state": {"method": "r²SCAN", "program": "our DFT code", "energy_above_hull_meV_per_atom": 21, "magnetic_order": "none"}, "notes_on_the_results": {"notes": ["VASP then ran DD-RSH-CAM on six of the defect's structures and on the perfect cell, with the atoms held. Those are the states that were stable in r²SCAN or might become so, and the hybrid hasn't tested any other charge. The valence-band top is the perfect cell's highest level, moved by r²SCAN's step from its k-point to the true top, and the gap of 4.1 eV is DD-RSH-CAM's by our DFT code. These values leave out spin–orbit coupling, which widens the ground state's gap by 0.04 eV. DD-RSH-CAM's share of exact exchange falls from 100% at short range to 25% at long range, which is the inverse of the crystal's electronic permittivity, and is half way between at 0.4 Å.", "As the Fermi level rises through the gap, the defect's charge goes from +3 to 0, then −1. (+3/0) lies 2.33 eV above the valence-band top and 1.74 eV below the conduction-band bottom. It takes more than one electron at once (negative U), and there the charge +2 lies 0.36 eV higher and +1 lies 0.62 eV higher. (0/−1) lies 2.67 eV above the valence-band top and 1.40 eV below the conduction-band bottom.", "Counting from the valence-band top, the study from r²SCAN's energies, in HSE06's gap of 2.8 eV, has (+3/−1) at 1.25 eV. That puts (+3/−1) 1.52 eV below HSE06's conduction-band bottom.", "At a charge of −1, it has 6 O at 2.51 to 2.54 Å, where Sr had 6 O at 2.56 Å. At a charge of 0, with one unpaired electron and 82% of the atoms' spin on one O, it has 3 O at 2.02 to 2.26 Å, where Sr had 6 O at 2.56 Å (of which 3 O are now 2.91 to 3.12 Å away), and lies 0.7 Å off the site. At a charge of +3, it has 4 O at 1.99 to 2.43 Å, where Sr had 6 O at 2.56 Å (of which 3 O are now 3.26 to 3.77 Å away), and lies 1.3 Å off the site, and one O atom has moved 2.3 Å off its site.", "At a charge of +2, DD-RSH-CAM leaves a force of 1.9 eV/Å, net of any in the perfect cell, on an atom of a localised state that misses being stable by 0.36 eV, so that state might gain up to some tenths of an eV by relaxing.", "Places off the site weren't searched at a charge of −1, and so small an ion may lie lower at one. This Li has no valence electron left to give once the defect's charge is −1, so at +3 the further holes are on the host's atoms, some of which may have formed a new bond. Only the nearest neighbours are listed, so longer bonds may be left out.", "The remaining notes are on the crystal's structure and ground state.", "Learned potentials relaxed some other structures of this formula and put them higher, and DFT didn't calculate them, so one may still be lower."]}, "run_times": {"this_property": ["Our DFT code, r²SCAN DFPT permittivity and Born charges with their ground state (9 atoms, 5×5×5 k-mesh, further k-points of its own for the field's response): 9 s on 16 vCPUs (AMD EPYC).", "Our DFT code, RPA@r²SCAN dielectric matrix at one q-point with its ground state (9 atoms, 3 k-points, 1,295 empty bands, 150 eV screening cutoff): 15 s on 16 vCPUs (AMD EPYC).", "Our DFT code, DD-RSH-CAM single point (9 atoms, 80 k-points): 16 s on 16 vCPUs (AMD EPYC).", "Our DFT code, DD-RSH-CAM's screened stand-in single point with band energies, 2 runs (9 atoms, 80 k-points, bands at 1 k-point): 23 to 29 s each on 16 vCPUs.", "Our DFT code, r²SCAN single point (9 atoms, 80 k-points): 3 s on 4 vCPUs (AMD EPYC 9R45).", "Our DFT code, HSE06 single point with band energies (9 atoms, 80 k-points, bands at 1 k-point): 21 s on 16 vCPUs (AMD EPYC).", "Our DFT code, r²SCAN single point with band energies (9 atoms, 150 k-points, bands at 4 k-points): 7 s on 4 vCPUs (AMD EPYC).", "Our DFT code, r²SCAN DFPT Γ-point phonons, permittivity and Born charges with their ground state (9 atoms, 5×5×5 k-mesh, further k-points of its own for the field's response): 19 s on 16 vCPUs (AMD EPYC).", "pydefect, finite-size charge corrections, 25 runs: 1 to 3 s each on 4 vCPUs, summing to 55 s.", "Its runs, timed or not, include those on the perfect crystal, and the semilocal search for the defect's structures."]}}